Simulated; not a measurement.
{"formula": "CoNiIr", "space_group": "C2/m", "property": "relaxed structure and formation energy", "method": {"name": "r²SCAN", "program": "dft", "known_error": "On magnetic metals in our tests, it missed measured formation enthalpies by 0.08 eV per atom and volumes by 2% on average. Its competing phases and elements may have used any of our builds. Put on one zero, their energies agreed within 0.13 meV per atom in nine of ten, but about one magnetic run in fifty ended in another state."}, "notes": ["A learned potential took the relaxation's first steps, and DFT finished it. No distortion of lower symmetry was looked for, except any that an order of spins or orbitals brings, so the crystal may be unstable against one.", "The values with spin–orbit coupling rest on a further run, with no atom moved and the spins started along c. All the others leave it out.", "The hull is built from a list of measured and predicted phases of these elements, in the same method. Most of those were relaxed by a learned potential and then loosely by DFT, which in a few left the potential's cell as it was.", "In our tests the cohesive energies of 22 transition metals missed by 0.4 eV per atom on average, and a compound carries its elements' errors in proportion.", "The states at the Fermi level are averaged over about 0.1 eV.", "The formation energy is relative to ferromagnetic fcc Co (lower in r²SCAN than its usual form), ferromagnetic fcc Ni and fcc Ir.", "Our list of phases has no other structure of this formula, so none was compared.", "r²SCAN puts the magnetic metals Cr, Fe and Co too low in energy beside many of their compounds, so one that has been made can seem unstable, most of all where that element is among its competing phases. In our tests, the formation energies of CoSb, Co₂P, Zr₂Co, HfCo₂, FeGe, FeSi and Cr₃Si lay about 0.1 to 0.2 eV per atom above measured ones, but those of Pt's alloys with Cr or Fe (CrPt₃, FePt, FePt₃ and Fe₃Pt) lay about as far below.", "The magnetic orders were compared without spin–orbit coupling, which is strong on Ir, and can change which is lowest.", "r²SCAN can give a metal moments that are too large, or that the real one lacks, and can choose the wrong order."], "values": {"formation_energy_eV_per_atom": 0.04, "energy_above_hull_meV_per_atom": 59, "cohesive_energy_eV_per_atom": 5.46, "band_gap_eV": 0.0, "states_at_fermi_level_per_eV_per_atom": 0.96, "unenhanced_sommerfeld_coefficient_mJ_per_K2_per_mol_of_atoms": 2.27, "density_g_per_cm3": 14.14, "volume_Å3_per_atom": 12.13, "magnetic_order": "ferromagnetic", "kind_of_order_is_decided_in_this_method": true, "net_moment_μB_per_formula_unit": 3.54, "formation_energy_with_spin_orbit_eV_per_atom": 0.032, "band_gap_with_spin_orbit_eV": 0.0, "states_at_fermi_level_with_spin_orbit_per_eV_per_atom": 1.03, "dimensions_of_bonding": 3, "is_polar": false, "nearest_neighbours_Å": {"Co–Co": 2.54, "Co–Ir": 2.56, "Co–Ni": 2.57}, "neighbours": {"Co": "5 Co (2 at 2.54, 1 at 2.61 and 2 at 2.62 Å), 5 Ir (1 at 2.56 and 4 at 2.57 Å) and 2 Ni at 2.57 Å [cuboctahedron]", "Ni": "2 Co at 2.57 Å, 5 Ni (2 at 2.57, 1 at 2.58 and 2 at 2.62 Å) and 5 Ir (1 at 2.57, 2 at 2.58 and 2 at 2.59 Å) [cuboctahedron]", "Ir": "5 Co (1 at 2.56 and 4 at 2.57 Å), 5 Ni (1 at 2.57, 2 at 2.58 and 2 at 2.59 Å) and 2 Ir at 2.62 Å [cuboctahedron]"}, "lowest_mixture_of_other_formulas": [{"formula": "Co3Ni", "space_group": "P6_3/mmc", "share_of_atoms": 0.444, "formation_energy_eV_per_atom": -0.021, "structure_is_from": "the Materials Project"}, {"formula": "NiIr", "space_group": "I4_1/amd", "share_of_atoms": 0.444, "formation_energy_eV_per_atom": -0.021, "structure_is_from": "Alexandria"}, {"formula": "Ir", "share_of_atoms": 0.111}], "energy_above_that_mixture_meV_per_atom": 59}, "structure": {"cell": {"a": 8.504, "b": 2.622, "c": 7.192, "beta": 114.81}, "sites": [["Co", "4i", 0.1688, 0, 0.0831], ["Ni", "4i", 0.167, 0, 0.5839], ["Ir", "4i", 0.5002, 0, 0.2483]], "relaxed_in": "r²SCAN", "before_relaxation": {"source": "a calculated one from the Alexandria database", "space_group": "C2/m", "cell": {"a": 8.547, "b": 2.625, "c": 7.222, "beta": 114.96}, "sites": [["Co", "4i", 0.167, 0, 0.0834], ["Ni", "4i", 0.1671, 0, 0.5834], ["Ir", "4i", 0.4986, 0, 0.246]]}}, "run_times": {"relaxation_and_ground_state": ["The learned potential PET-OMat, first guess at the structure, which DFT may not use (6 atoms): 9 s on 4 vCPUs (AMD EPYC).", "r²SCAN single point, 11 runs (6 atoms): from 14 s (432 k-points, light settings) to 52 s (432 k-points, spin-polarised, light settings) on 4 vCPUs (Intel Xeon), summing to 5.7 min.", "r²SCAN single point, 31 runs (spin-polarised): from 5 s (12 atoms, 216 k-points, light settings) to 51 s (12 atoms, 800 k-points) on 16 vCPUs, summing to 10 min.", "r²SCAN relaxation, 8 runs (spin-polarised): from 15 s (6 atoms, 1,200 k-points, 4 steps) to 2.1 min (12 atoms, 315 k-points, 9 steps) on 16 vCPUs, summing to 6.1 min.", "r²SCAN single point with band energies, 2 runs (6 atoms, 1,600 k-points, bands at 388 k-points, spin-polarised): 28 to 41 s each on 16 vCPUs (Intel Xeon).", "r²SCAN single point with density of states (6 atoms, 288 k-points, 2,304-point k-mesh for the density of states, spin-polarised): 23 s on 16 vCPUs (Intel Xeon).", "r²SCAN+SOC single point with density of states (6 atoms, 288 k-points, 2,304-point k-mesh for the density of states): 54 s on 16 vCPUs (Intel Xeon).", "Together these used 5.3 vCPU-hours."]}}